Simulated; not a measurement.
{"formula": "TaNi9Sb2", "space_group": "P4/mmm", "property": "plasma frequency and Fermi velocity", "method": {"name": "r²SCAN", "program": "The DFT code and BoltzTraP2 26.3.1", "known_error": "In our tests on 28 metals, its plasma frequencies missed the measured ones by 13% in the median and were mostly too high, most of all in the magnets Fe and FeSn, at 1.7 and 2.6 times the measured."}, "notes": ["BoltzTraP2 interpolated the bands from 1197 irreducible k-points. The sums over the Fermi surface are at 300 K, without spin–orbit coupling. The plasma frequency is Drude's, unscreened. All electrons are taken to have one mean free path λ, which isn't calculated. Correlations that make electrons heavier are left out.", "These are the figures of the magnetic order that is given, and can change much with that order."], "caution": "The crystal's structure or ground state is in some doubt; see the notes after the results.", "values": {"plasma_frequency_eV": 2.33, "rms_fermi_velocity_1e5_m_per_s": 2.55, "resistivity_times_mean_free_path_1e-16_ohm_m2": 26.4, "lowest_plasma_frequency_eV": 1.34, "highest_plasma_frequency_eV": 2.69, "resistivity_times_mean_free_path_along_best_axis_1e-16_ohm_m2": 19.9, "resistivity_times_mean_free_path_along_worst_axis_1e-16_ohm_m2": 76.9}, "structure": {"cell": {"a": 3.668, "c": 11.089}, "sites": [["Ta", "1a", 0, 0, 0], ["Ni", "1c", 0.5, 0.5, 0], ["Ni", "2e", 0, 0.5, 0.5], ["Ni", "2h", 0.5, 0.5, 0.3288], ["Ni", "4i", 0, 0.5, 0.1593], ["Sb", "2g", 0, 0, 0.333]], "relaxed_in": "r²SCAN", "starting_structure": "a calculated one from the Alexandria database"}, "ground_state": {"method": "r²SCAN", "program": "dft", "energy_above_hull_meV_per_atom": 30, "magnetic_order": "antiferromagnetic", "kind_of_order_is_decided_in_this_method": false}, "notes_on_the_results": {"notes": ["The plasma frequency is 2.69 eV in the ab plane and 1.34 along c, with a root mean square of 2.33. On their own k-mesh, these sums have 0.40 states per eV and atom at the Fermi level.", "The resistivity times λ is 19.9 × 10⁻¹⁶ Ω m² in the ab plane and 76.9 along c, with a harmonic mean of 26.4.", "The remaining notes are on the crystal's structure and ground state.", "The magnetic order is undecided, since the lowest states are too close to rank with confidence. DFT often gives a metal weak moments that the real one lacks, so this one's may not be real."]}, "run_times": {"this_property": ["r²SCAN single point with band energies, 20 runs (24 atoms, 392 k-points, spin-polarised): from 52 s (bands at 45 k-points) to 2.1 min (bands at 160 k-points) on 16 vCPUs (AMD EPYC), summing to 36 min.", "BoltzTraP2, band interpolation and Boltzmann transport, 5 runs (24 atoms, 30 bands): from 5 s (200 irreducible k-points) to 16 s (1,197 irreducible k-points) on 4 vCPUs (AMD EPYC), summing to 41 s.", "Together these used 9.7 vCPU-hours."]}}